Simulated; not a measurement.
{"material": "amorphous SiO₂/largely crystalline HfO₂ with an oxide layer of 75% Dy and 25% Sm", "family": "dipole layers between amorphous silica and largely crystalline hafnia", "design": {"dopant": "Dy", "codopant": "Sm", "share": 25}, "added_cations_1e14_per_cm2": {"Dy": 5.44, "Sm": 1.81}, "method": "Learned potentials made this structure. NEP89 quenched the two films, and PET-MAD relaxed them, and then, with every mass set to 25 u, melted the middle of the stack at 5000 K, held it at 3200 K for 4.5 ps, cooled it to 1400 K in 9 ps and then to 100 K, and relaxed it. r²SCAN in our DFT code at 500 eV (PAW, Γ point, dipole correction) then relaxed it for up to 12 steps, towards 0.12 eV/Å. Atoms tagged 0 stayed where the potentials put them, and those tagged 2 moved as one body. The undoped stacks' and crystalline oxides' values were calculated beforehand in our DFT code, with the same PAW files. A threshold shift is the vacuum step of a blank, which is the same stack with a layer of HfO₂, less this stack's. The learned potential is poor for open 4f shells, so it melted Y in place of Dy, and only the DFT relaxation tells the two apart. There Dy is trivalent, with its 4f electrons held in the core, so their levels are left out of the gap. The learned potential is poor for open 4f shells, so it melted Y in place of Sm, and only the DFT relaxation tells the two apart. There Sm is trivalent, with its 4f electrons held in the core, so their levels are left out of the gap.", "check_against_measurements": "This method missed its check: for six elements, differences between mean shifts were 0.32 V off, where 0.25 was allowed and predicting no change gives 0.44. That supports a large change's direction, and not its size. The other quantities are unchecked. Measured with Dy alone, in other stacks: about −0.25 V from a 1 nm cap, of which an unknown share reached the interface (Van Elshocht et al., Journal of Vacuum Science and Technology B 27, 209, 2009). No measured shift was compared for Sm.", "limits": "There is no silicon channel, gate metal or fixed charge, and the layer was put at the interface by hand. The potentials have no explicit long-range electrostatics. PET-MAD's energies favour large dipoles more than r²SCAN's do, so it probably exaggerates differences between layers. The slab's free faces can set its gap. The melt's height is fixed by an assumed volume for each oxide, which the added thickness mostly repeats.", "note": "This is one small glass. Its step scatters from glass to glass by 0.6 to 1.2 V, depending on the layer, so only the mean of many is a prediction. A state's shares are as our DFT code divides it among the atoms, and another division would give other shares.", "caution": "Some of these results are doubtful; see the notes after them.", "zero_of_the_shifts": "The blank only adds HfO₂ to HfO₂, which should shift nothing, yet its vacuum step lies 0.26 ± 0.05 V from that of the stack with no layer, for an unknown cause. So the zero of these shifts is unsure by about that much, and those from the blank were mostly more negative than the measured ones.", "threshold_shift_of_all_cells_V": {"mean": -0.396, "standard_error": 0.062, "cells": 128, "mean_from_the_stack_with_no_layer": -0.131}, "r2SCAN": {"vacuum_step_hafnia_less_silica_eV": -0.042, "slab_gap_eV": 4.239, "highest_filled_state_shares": {"O": 0.95, "Si": 0.0, "Hf": 0.01, "Dy": 0.02, "Sm": 0.02}, "lowest_empty_state_shares": {"O": 0.7, "Si": 0.22, "Hf": 0.02, "Dy": 0.04, "Sm": 0.02}, "threshold_shift_V": -1.799, "largest_force_left_eV_per_angstrom": 0.163, "dopants": {"Dy": {"effective_coordination_number": 5.21, "oxygen_bond_angstrom": 2.25, "share_of_its_oxygens_on_Si": 0.37, "share_of_its_oxygens_on_Hf": 0.78}, "Sm": {"effective_coordination_number": 4.76, "oxygen_bond_angstrom": 2.275, "share_of_its_oxygens_on_Si": 0.27, "share_of_its_oxygens_on_Hf": 0.73}}, "Si_O_Si_bridges": 42, "oxygens_on_one_Si": 12, "O_O_bonds": 0}, "structure_from_the_learned_potentials": {"cell_angstrom": [10.5, 10.5, 29.0], "elements": "O Si O Si O O Si Si O Si O Si O O O O Si O O O O Si Si O O O Si O O O O O Si O O O O Si O O O O Si O O Si Si Si O O O Si O O Si O O O O O O Si Si O O O O O Si Si Si Si O Hf O O Hf O O O Hf Hf O O O Hf O Hf O Hf O O Hf O O O O Hf O O O O O Hf Hf O O Hf Hf O O Hf Hf O Hf O O Hf O O O O O O O O Hf O Hf O Hf O O O O O O Hf O O O Hf Hf Hf O O O O O Dy Dy O Dy Sm O O Dy Dy O O Dy O Sm O", "tags": "00111000011111000101011110011001010101110110101111110011011000000000001111222222211212111121222212111111212122222222212111122221112212121111211111111111111111111111", "positions_angstrom": [[10.264, 2.8, 5.378], [2.263, 7.018, 6.922], [6.349, 5.8, 9.849], [3.347, 8.542, 14.53], [3.897, 8.092, 10.624], [3.798, 2.827, 8.167], [10.419, 5.594, 7.418], [8.931, 3.667, 5.887], [3.517, 6.931, 5.919], [6.439, 5.038, 11.267], [4.769, 1.386, 9.995], [3.589, 2.434, 9.713], [6.8, 3.482, 10.926], [5.697, 9.78, 11.082], [2.628, 7.058, 8.503], [5.298, 7.05, 7.743], [6.586, 6.3, 8.335], [2.238, 9.688, 14.341], [7.691, 7.498, 8.4], [8.463, 8.212, 12.555], [1.378, 5.684, 6.739], [9.833, 9.439, 15.568], [4.27, 9.232, 11.715], [9.169, 2.617, 9.903], [0.54, 0.008, 11.062], [4.754, 1.205, 6.226], [3.985, 2.627, 6.563], [7.313, 0.932, 10.109], [8.324, 9.616, 16.15], [5.816, 10.239, 8.196], [1.142, 0.468, 6.008], [3.102, 10.336, 11.678], [9.658, 3.0, 8.448], [9.968, 10.053, 14.044], [2.437, 2.69, 6.014], [2.788, 4.48, 13.143], [10.167, 6.987, 8.194], [8.791, 6.679, 12.145], [3.746, 3.698, 10.664], [4.197, 8.517, 15.941], [7.506, 3.908, 5.1], [1.27, 8.154, 10.489], [5.881, 0.276, 9.755], [3.308, 9.922, 7.318], [8.373, 1.936, 12.309], [5.055, 7.336, 6.156], [0.474, 9.46, 9.836], [9.058, 7.521, 9.233], [9.007, 6.584, 10.519], [10.13, 6.248, 12.906], [9.427, 9.041, 9.643], [3.497, 4.846, 11.771], [1.452, 8.335, 6.414], [1.031, 9.946, 8.415], [2.613, 7.276, 10.094], [2.2, 1.74, 10.145], [5.306, 8.948, 5.932], [2.578, 5.946, 10.983], [7.583, 5.539, 12.338], [5.923, 6.235, 5.29], [10.247, 4.506, 8.6], [1.723, 9.815, 6.993], [6.281, 4.722, 5.862], [6.855, 5.044, 7.351], [4.933, 3.802, 5.934], [8.547, 2.899, 7.269], [9.44, 5.187, 6.196], [0.447, 2.175, 7.863], [0.943, 2.064, 6.293], [4.836, 10.209, 6.891], [1.865, 0.907, 11.512], [7.895, 2.283, 10.82], [0.62, 7.757, 19.9], [0.688, 9.256, 18.462], [0.699, 6.322, 23.836], [0.693, 8.764, 23.898], [9.448, 2.376, 23.475], [2.444, 6.371, 21.878], [4.194, 6.321, 23.835], [2.445, 1.124, 21.894], [2.444, 7.617, 23.467], [2.411, 4.935, 15.047], [0.514, 5.203, 15.795], [9.445, 9.096, 22.085], [5.954, 8.266, 17.927], [5.947, 2.376, 23.475], [4.286, 0.223, 20.043], [6.116, 1.256, 19.757], [9.407, 5.281, 18.149], [2.356, 6.544, 19.695], [5.942, 6.375, 21.877], [0.63, 2.405, 19.957], [0.698, 4.959, 22.359], [2.445, 3.842, 22.078], [7.696, 8.764, 23.9], [0.696, 3.521, 23.894], [2.295, 5.361, 18.124], [9.445, 7.62, 23.468], [9.305, 2.479, 18.027], [4.131, 7.838, 19.704], [7.701, 7.741, 19.834], [4.182, 5.327, 15.916], [2.255, 3.106, 15.773], [9.441, 6.542, 19.779], [4.195, 10.21, 22.376], [9.425, 10.434, 18.393], [9.448, 6.372, 21.881], [9.546, 6.339, 16.386], [7.697, 10.212, 22.378], [5.947, 3.846, 22.08], [7.697, 1.079, 23.853], [2.446, 2.374, 23.476], [0.695, 10.211, 22.376], [9.449, 3.842, 22.076], [7.699, 4.958, 22.357], [0.699, 1.077, 23.852], [4.194, 8.762, 23.896], [9.435, 1.378, 19.817], [4.197, 1.076, 23.851], [5.988, 5.598, 18.059], [4.199, 5.311, 20.155], [5.581, 2.852, 18.786], [7.795, 6.015, 15.607], [5.947, 9.1, 22.088], [7.699, 3.521, 23.89], [5.946, 1.128, 21.894], [5.945, 7.618, 23.467], [2.272, 7.946, 17.99], [7.778, 9.21, 18.425], [6.781, 0.5, 17.923], [4.195, 4.958, 22.359], [2.444, 9.097, 22.085], [7.66, 5.29, 20.25], [9.446, 1.123, 21.895], [0.657, 5.229, 20.208], [7.694, 6.324, 23.831], [0.475, 10.132, 16.462], [2.368, 1.242, 19.78], [2.44, 10.437, 18.208], [7.65, 10.325, 20.239], [4.195, 3.519, 23.892], [8.248, 1.331, 16.565], [3.915, 9.02, 18.076], [5.892, 6.674, 19.77], [7.377, 1.148, 14.624], [9.476, 7.863, 17.917], [10.251, 7.897, 15.291], [1.55, 1.692, 12.829], [4.475, 8.717, 13.253], [8.189, 3.2, 14.285], [7.55, 3.906, 18.477], [7.361, 3.113, 16.314], [0.759, 3.813, 18.251], [8.022, 10.353, 13.063], [0.741, 10.393, 20.201], [2.727, 2.704, 18.586], [0.667, 8.11, 13.295], [1.278, 1.292, 14.92], [9.737, 2.128, 15.282], [5.054, 5.293, 12.067], [5.811, 6.724, 16.185], [2.515, 7.146, 14.249], [4.13, 4.192, 17.946], [7.759, 2.43, 20.137]]}, "structure_after_r2SCAN": {"cell_angstrom": [10.5, 10.5, 29.0], "elements": "O Si O Si O O Si Si O Si O Si O O O O Si O O O O Si Si O O O Si O O O O O Si O O O O Si O O O O Si O O Si Si Si O O O Si O O Si O O O O O O Si Si O O O O O Si Si Si Si O Hf O O Hf O O O Hf Hf O O O Hf O Hf O Hf O O Hf O O O O Hf O O O O O Hf Hf O O Hf Hf O O Hf Hf O Hf O O Hf O O O O O O O O Hf O Hf O Hf O O O O O O Hf O O O Hf Hf Hf O O O O O Dy Dy O Dy Sm O O Dy Dy O O Dy O Sm O", "tags": "00111000011111000101011110011001010101110110101111110011011000000000001111222222211212111121222212111111212122222222212111122221112212121111211111111111111111111111", "positions_angstrom": [[10.264, 2.8, 5.378], [2.263, 7.018, 6.922], [6.317, 5.799, 9.834], [3.66, 8.216, 14.406], [4.02, 8.028, 10.47], [3.798, 2.827, 8.167], [10.419, 5.594, 7.418], [8.931, 3.667, 5.887], [3.517, 6.931, 5.919], [6.417, 4.924, 11.189], [4.841, 1.421, 10.014], [3.633, 2.432, 9.707], [6.699, 3.398, 10.688], [5.783, 9.745, 11.0], [2.628, 7.058, 8.503], [5.298, 7.05, 7.743], [6.586, 6.3, 8.335], [2.528, 9.34, 14.26], [7.691, 7.498, 8.4], [8.05, 7.895, 12.519], [1.378, 5.684, 6.739], [10.099, 8.91, 15.246], [4.397, 9.118, 11.612], [9.19, 2.616, 9.897], [0.572, 0.025, 11.02], [4.754, 1.205, 6.226], [3.985, 2.627, 6.563], [7.385, 0.897, 10.048], [8.598, 9.03, 15.855], [5.816, 10.239, 8.196], [1.142, 0.468, 6.008], [3.174, 10.17, 11.577], [9.658, 3.0, 8.448], [10.233, 9.434, 13.692], [2.437, 2.69, 6.014], [2.79, 4.242, 13.01], [10.167, 6.987, 8.194], [8.701, 6.506, 12.099], [3.697, 3.808, 10.492], [4.59, 8.134, 15.742], [7.506, 3.908, 5.1], [1.337, 8.157, 10.489], [5.925, 0.288, 9.736], [3.308, 9.922, 7.318], [8.331, 1.99, 12.25], [5.055, 7.336, 6.156], [0.5, 9.442, 9.841], [9.052, 7.485, 9.246], [8.986, 6.492, 10.471], [10.102, 6.148, 12.768], [9.451, 8.988, 9.724], [3.506, 4.812, 11.728], [1.452, 8.335, 6.414], [1.031, 9.946, 8.415], [2.669, 7.273, 10.08], [2.289, 1.686, 10.169], [5.306, 8.948, 5.932], [2.569, 6.034, 11.114], [7.626, 5.249, 12.224], [5.923, 6.235, 5.29], [10.247, 4.506, 8.6], [1.723, 9.815, 6.993], [6.281, 4.722, 5.862], [6.855, 5.044, 7.351], [4.933, 3.802, 5.934], [8.547, 2.899, 7.269], [9.44, 5.187, 6.196], [0.447, 2.175, 7.863], [0.943, 2.064, 6.293], [4.836, 10.209, 6.891], [1.972, 0.787, 11.495], [7.877, 2.289, 10.765], [0.945, 7.169, 19.552], [1.008, 8.695, 18.134], [1.022, 5.713, 23.512], [1.016, 8.155, 23.574], [9.771, 1.767, 23.151], [2.767, 5.762, 21.554], [4.517, 5.712, 23.511], [2.768, 0.515, 21.57], [2.767, 7.008, 23.143], [2.684, 4.582, 14.957], [0.705, 4.65, 15.429], [9.768, 8.487, 21.761], [6.271, 7.699, 17.69], [6.27, 1.767, 23.152], [4.6, -0.426, 19.649], [6.442, 0.679, 19.462], [9.717, 4.732, 17.835], [2.708, 5.96, 19.335], [6.265, 5.766, 21.553], [0.942, 1.816, 19.696], [1.02, 4.35, 22.036], [2.768, 3.233, 21.754], [8.019, 8.155, 23.576], [1.019, 2.912, 23.57], [2.588, 4.852, 17.669], [9.768, 7.011, 23.144], [9.625, 1.921, 17.763], [4.458, 7.262, 19.448], [8.024, 7.16, 19.557], [4.576, 4.934, 15.55], [2.714, 2.723, 15.637], [9.752, 5.983, 19.471], [4.518, 9.602, 22.052], [9.728, 9.848, 18.122], [9.771, 5.763, 21.557], [9.826, 5.812, 16.098], [8.02, 9.603, 22.054], [6.27, 3.238, 21.757], [8.02, 0.47, 23.529], [2.769, 1.765, 23.152], [1.018, 9.602, 22.053], [9.772, 3.233, 21.752], [8.022, 4.349, 22.033], [1.022, 0.468, 23.528], [4.517, 8.153, 23.572], [9.749, 0.795, 19.519], [4.52, 0.467, 23.527], [6.366, 5.06, 17.714], [4.502, 4.735, 19.792], [5.903, 2.289, 18.568], [8.14, 5.317, 15.254], [6.27, 8.491, 21.764], [8.022, 2.912, 23.567], [6.269, 0.519, 21.57], [6.268, 7.009, 23.143], [2.648, 7.442, 17.722], [8.093, 8.629, 18.154], [7.084, -0.068, 17.634], [4.518, 4.349, 22.035], [2.768, 8.488, 21.761], [7.987, 4.718, 19.949], [9.769, 0.514, 21.571], [1.009, 4.639, 19.863], [8.017, 5.715, 23.507], [0.649, 9.712, 16.165], [2.666, 0.667, 19.468], [2.712, 9.934, 17.84], [7.962, 9.737, 19.939], [4.518, 2.91, 23.568], [8.531, 0.764, 16.286], [4.279, 8.547, 17.9], [6.206, 6.09, 19.451], [7.702, 0.695, 14.433], [9.753, 7.304, 17.633], [10.658, 7.395, 15.11], [1.736, 1.512, 12.852], [4.663, 8.484, 13.068], [8.523, 2.977, 14.278], [7.878, 3.328, 18.236], [7.579, 2.551, 16.151], [1.052, 3.263, 18.034], [8.275, 10.105, 12.704], [1.072, 9.796, 19.878], [3.004, 2.166, 18.339], [1.082, 7.618, 13.092], [1.602, 0.908, 14.888], [10.048, 1.706, 15.097], [5.06, 5.212, 12.028], [6.183, 6.258, 15.887], [2.861, 6.794, 14.136], [4.479, 3.549, 17.481], [8.077, 1.839, 19.866]]}, "notes_on_the_results": {"known_limit": "Where our DFT code holds a lanthanide's 4f shell in the core, it uses pslibrary's PAW files with an added f projector. That projector was set by agreement with VASP, so a repeat in VASP isn't wholly independent. "}, "run_times": ["melt and quench of 2 cells with the learned potential PET-MAD, 64 runs (164 atoms): 2,102 to 5,793 s each on 4 vCPUs (AMD EPYC, Intel Xeon).", "r²SCAN relaxation in our DFT code, 128 runs (164 atoms): 162 to 1,256 s each on 16 vCPUs (AMD EPYC, Intel Xeon).", "HSE06 single point in our DFT code, 4 runs (164 atoms): 432 to 1,277 s each on 16 vCPUs (AMD EPYC, Intel Xeon)."]}